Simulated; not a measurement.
{"material": "amorphous Si₃₅Se₆₅", "nominal_atomic_percent": {"Se": 65.0, "Si": 35.0}, "how_its_cells_were_made": "A learned potential (a NEP) cooled 6 melts of about 100 atoms (starting temperature 1200 K) at 0.7 K/ps, under 0.3 GPa, and another, PET-MAD, annealed them. VASP, in r²SCAN+rVV10 without spin, then relaxed each glass's atoms and volume at 0 K. The melts were cooled under a load, which was chosen to bring six trial glasses near their measured densities. So fast a quench leaves more disorder than a real glass has, and the composition may really crystallise or unmix.", "cell": "Number 6 of 6. One cell's values scatter about the glass's.", "atoms_in_the_cell": {"Se": 65, "Si": 35}, "structure": {"method": "A learned potential's quench, last relaxed in r²SCAN+rVV10 by our DFT code.", "cubic_cell_side_angstrom": 14.677, "positions_angstrom": {"Se": [[12.7, 13.29, 4.27], [3.44, 4.87, 2.71], [4.6, 0.15, 12.16], [0.73, 11.09, 2.84], [7.4, 1.49, 14.4], [13.52, 9.54, 6.0], [8.82, 5.26, 7.35], [4.46, 8.6, 7.26], [10.18, 10.24, 0.48], [13.67, 10.17, 14.09], [9.5, 13.11, 6.36], [11.78, 6.44, 5.17], [3.46, 2.3, 5.37], [10.07, 3.19, 4.8], [2.53, 3.25, 11.15], [10.83, 10.42, 8.26], [4.01, 11.46, 0.67], [1.31, 1.72, 2.34], [14.23, 9.75, 10.26], [1.22, 12.4, 5.96], [12.82, 8.28, 2.32], [4.7, 1.58, 9.02], [6.15, 3.77, 11.85], [14.37, 4.84, 0.85], [4.84, 7.89, 2.51], [13.36, 13.07, 9.82], [11.22, 1.92, 10.52], [11.19, 4.2, 13.51], [9.3, 13.28, 2.63], [4.27, 13.87, 6.86], [8.7, 14.22, 11.24], [6.48, 1.22, 3.04], [12.24, 3.59, 7.7], [2.57, 11.98, 9.49], [1.42, 7.8, 4.39], [7.1, 10.3, 2.52], [0.0, 6.51, 7.69], [3.38, 13.84, 3.16], [0.98, 0.59, 8.37], [1.71, 4.0, 7.94], [3.9, 6.16, 13.82], [2.86, 7.06, 10.25], [5.19, 5.06, 8.57], [1.22, 12.56, 12.58], [7.0, 1.88, 6.61], [8.09, 9.24, 6.26], [7.12, 5.0, 0.55], [10.96, 11.16, 11.75], [4.44, 10.74, 4.76], [12.29, 2.3, 2.05], [6.65, 11.72, 8.17], [7.31, 7.24, 14.48], [4.83, 9.82, 13.78], [13.83, 4.75, 10.83], [6.71, 8.31, 9.89], [10.53, 10.3, 4.15], [11.55, 7.23, 8.78], [10.53, 0.1, 14.22], [13.77, 13.7, 0.83], [4.06, 2.64, 0.19], [1.52, 7.93, 0.9], [7.32, 12.45, 14.09], [13.85, 1.93, 13.19], [0.17, 4.12, 4.57], [6.49, 4.53, 4.4]], "Si": [[5.58, 13.23, 0.69], [8.1, 3.73, 5.82], [2.16, 3.31, 3.76], [5.69, 2.44, 4.82], [4.85, 7.29, 9.05], [12.49, 3.22, 11.88], [10.81, 0.15, 11.93], [6.43, 11.77, 4.19], [5.33, 4.35, 13.95], [10.55, 12.55, 4.42], [7.79, 11.54, 6.17], [0.33, 8.83, 2.66], [5.69, 13.74, 2.99], [2.24, 13.4, 7.75], [8.4, 14.37, 13.49], [5.14, 7.81, 0.26], [12.17, 10.82, 9.83], [13.87, 12.4, 13.63], [13.37, 12.06, 2.4], [5.26, 0.72, 14.29], [12.99, 5.46, 8.79], [12.87, 3.33, 0.09], [10.82, 4.74, 6.31], [2.49, 2.15, 9.0], [12.86, 7.68, 6.84], [14.32, 3.26, 2.51], [3.11, 4.98, 9.45], [9.24, 11.0, 2.4], [6.5, 9.47, 7.9], [0.52, 11.78, 10.54], [4.65, 2.2, 11.23], [2.7, 7.05, 2.64], [3.33, 12.69, 5.13], [12.27, 13.0, 11.94], [12.33, 10.24, 1.27]]}}, "density": {"method": "The volume that VASP's r²SCAN+rVV10 gave after the learned potential's quench.", "known_error": "It was about 4% under the measured density in 32 chalcogenide glasses and films.", "g_per_cm3": 3.21}, "thermal_conductivity": {"method": "Calculated by the harmonic theory of Allen and Feldman, in r²SCAN+rVV10 without spin, by our plane-wave PAW DFT code. That relaxed the cell's atoms again at its volume, to 0.003 eV/Å, and found its force constants by perturbation theory, at 300 eV and Γ. They were interpolated to 4×4×4 wavevectors, with the long-ranged forces of the Born charges. A mode's diffusivity sums its couplings to the others by the heat flux, and we gave that sum's delta function a Gaussian's standard deviation of 0.51 meV, which is four spacings of the lower half of the modes. The modes have Bose–Einstein statistics, and the structure is frozen at every temperature. Anharmonicity, the long free paths of sound waves, any electrons' heat and a film's interfaces are left out.", "known_error": "It usually reads low, and it failed its check on changes. For about 35 chalcogenide glasses and films at room temperature, it gave a median of about 0.75 of the measured value, and 0.6 to 1.15 for eight in ten. Most bulk selenides read about 0.7, as did Ge₂Sb₂Te₅, the best-measured film, while one laboratory's films and two Te-rich glasses mostly read high. It followed the changes among bulk Ge–Ga–Se glasses, but among like tellurides it did worse than assuming none. Other temperatures are unchecked, and many such glasses soften or crystallise below 600 K.", "at_300_k_w_per_m_k": 0.168, "along_x_y_and_z_at_300_k_w_per_m_k": [0.17, 0.162, 0.173], "by_temperature_w_per_m_k": {"100 K": 0.131, "150 K": 0.147, "200 K": 0.157, "250 K": 0.164, "300 K": 0.168, "400 K": 0.173, "500 K": 0.175, "600 K": 0.177}}, "dielectric_response": {"method": "Perturbation theory in r²SCAN+rVV10 by our DFT code, on one shifted k-point, with the ions' part from the harmonic modes at Γ. One soft mode can dominate that part in a cell.", "known_error": "These weren't checked against measurements, and defect levels in a quenched cell's gap can inflate them. In 99 chalcogenide cells the electronic constant was a median 6% above that of a method in VASP, and the static one 9%.", "electronic_dielectric_constant": 4.79, "static_dielectric_constant": 6.4, "mean_born_charges_e": {"Se": -1.1, "Si": 2.04}}, "run_times": ["r²SCAN+rVV10 relaxation, perturbation theory with a field and Allen–Feldman sums in our DFT code (100 atoms): 883 s on 16 vCPUs (AMD EPYC)."]}